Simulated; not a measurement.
{"formula": "Li2CuNiF6", "space_group": "P2_1/c", "property": "refractive index and optical absorption", "method": {"name": "r²SCAN+U by independent particles, moved to HSE06's gap, without excitons, local fields, phonons or spin–orbit coupling", "program": "dft", "known_error": "We have no test on magnets, and in our tests on 54 other crystals with direct gaps over 1.2 eV, it missed the refractive index measured below the gap by 3% on average."}, "notes": ["The onsets share the error of HSE06's gap. In our tests on 44 magnetic insulators of 3d metals, HSE06 missed the measured gap, mostly an edge of absorption, by 0.7 eV on average, and was usually too wide.", "Coordinates of k are in the reciprocal axes of the conventional cell.", "The remaining notes are on the crystal's structure and ground state.", "r²SCAN+U can choose the wrong magnetic order, or give one to a crystal that really has none."], "caution": "Some of these results are doubtful; see the notes after them.", "values": {"refractive_index_at_long_wavelengths": 1.49, "electronic_permittivity": 2.23, "refractive_index_at_589_nm": 1.5, "refractive_index_at_589_nm_by_polarisation": {"at 52° from c": 1.47, "along b": 1.52, "at 21° from a": 1.52}, "birefringence_at_long_wavelengths": 0.048, "birefringence_at_589_nm": 0.053, "abbe_number": 66, "onset_of_direct_absorption_at_1_per_μm_eV": 4.58, "onset_above_band_gap_eV": 0.04, "onset_of_direct_absorption_at_10_per_μm_eV": 6.07, "direct_absorption_at_589_nm_per_μm": 0, "efficiency_of_an_ideal_solar_cell_0.5_μm_thick_by_direct_absorption_percent": 0.0}, "structure": {"cell": {"a": 4.978, "b": 5.119, "c": 9.222, "beta": 121.16}, "sites": [["Li", "4e", 0.2475, 0.034, 0.739], ["Cu", "2a", 0, 0, 0], ["Ni", "2d", 0.5, 0, 0.5], ["F", "4e", 0.0958, 0.1799, 0.4364], ["F", "4e", 0.234, 0.6728, 0.4112], ["F", "4e", 0.4141, 0.109, 0.2723]], "relaxed_in": "r²SCAN+U (U = 2.4 eV on Ni)", "starting_structure": "a calculated one from the Alexandria database"}, "ground_state": {"method": "r²SCAN+U", "program": "dft", "energy_above_hull_meV_per_atom": 26, "magnetic_order": "antiferromagnetic", "kind_of_order_is_decided_in_this_method": false}, "notes_on_the_results": {"notes": ["Every transition is moved up by 2.90 eV, which makes the least direct gap 4.56 eV, as in HSE06. The band gap in HSE06 is 4.54 eV, and without phonons nothing is absorbed between the two.", "The transition across r²SCAN+U's least direct gap, at the zone-boundary point k = (0, 0.5, 0), is forbidden or nearly so: its Kane energy 2|p|²/m is under 0.01 eV. No transition at that point up to 3.0 eV higher has a mean Kane energy of 1 eV.", "Some polarisation reaches 1 per μm at 4.56 eV, but from 4.72 to 5.12 eV none does, and only at 5.30 eV do they all. The first polarisation lies along b and the last nearly perpendicular to the ab plane, 90° apart. In between, the strongest absorption falls back to 0.00 per μm, at 4.94 eV.", "Up to 12 eV, the mean ε₂, smoothed by 0.1 eV, has 6 peaks, of which the lowest in energy and the most prominent are 0.75 at 6.2 eV, 0.64 at 7.4 eV, 0.77 at 8.2 eV and 0.64 at 8.9 eV.", "The shift exceeds the gap that it corrects, so the strength of the absorption near the edge is uncertain. Where that absorption is strong, the index is uncertain too, even at long wavelengths. In a magnet one shift for all transitions is crude, and those within an ion's own shell, which colour many such crystals, are missing.", "A weaker band lies below the main absorption, and the onset at 1 per μm may be either's.", "The remaining notes are on the crystal's structure and ground state.", "The magnetic order is undecided, since the lowest states are too close to rank with confidence.", "The gap depends on the order: in r²SCAN+U and on the same k-points, another state, with a net moment of 1.0 μB per formula unit, has a gap that is 0.12 eV narrower.", "The crystal has moments on Cu, which has no U, and in our tests on such compounds the gap in r²SCAN+U was typically a third of HSE06's."]}, "run_times": {"this_property": ["HSE06 single point with band energies (20 atoms, 36 k-points, bands at 6 k-points, spin-polarised): 82 s on 16 vCPUs (Intel Xeon).", "r²SCAN+U single point with independent-particle optics (20 atoms, 192 k-points, 145 bands, k·p interpolation between the k-points, spin-polarised): 55 s on 16 vCPUs (AMD EPYC).", "r²SCAN+U single point with independent-particle optics (20 atoms, 192 k-points, 1 k-point for the optics, 37 empty bands, spin-polarised): 41 s on 16 vCPUs (AMD EPYC).", "Together these used 47 vCPU-minutes."]}}